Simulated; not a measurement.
{"fragment": "CH3NCH2", "formula": "C2H5N", "face": "Co(0001)", "about": "Part of a network of reactions for the thermal atomic layer deposition of Co on itself. The slab was cut from the crystal at rev-vdW-DF2's lattice (a = 2.478, c = 4.003 Å), and is 6.0 Å thick, with its lowest 50% of atoms held. It's a magnet in rev-vdW-DF2, with up to 1.7 μB on an atom, and the learned potentials that proposed its structures take no spin. In rev-vdW-DF2's tests of this slab with Cl, CO and an adatom, a finer k-mesh than the energies' moved an energy of adsorption by up to 0.02 eV (1.2%), a wider cell (where the site was the same) by 0.01 eV (0.7%), and more held layers by 0.02 eV (0.9%), where the percentages are of those energies' mean size. r²SCAN+rVV10 makes the clean slab a stronger magnet than rev-vdW-DF2 does (1.80 μB an atom against 1.67), and can stand apart on it: counted from CH₄ and H₂, it puts a C atom 0.67 eV higher, against at most 0.13 on the pure metals without spin.", "method": "Plane-wave PAW DFT. rev-vdW-DF2 made the structures and vibrations, from starts that learned potentials proposed, and r²SCAN+rVV10, optB88-vdW and RPBE are single points on those structures. optB88-vdW is close kin to rev-vdW-DF2, so their agreement shows little, and RPBE has no dispersion, so it binds large fragments too weakly. A star marks what is adsorbed. Each fragment is alone in its cell on a clean face, where a film that grows is crowded and rough. Energies are electronic, with no zero-point energy unless they say so. The slab is Co64, with its lowest 32 atoms held, in a cell of 0.85 nm² by 22.5 Å, with a dipole correction. Its k-mesh is 2×2 shifted for structures and 3×3 shifted for energies, which are extrapolated from a Gaussian smearing of 0.2 eV. Each energy had a search for lower electronic states. rev-vdW-DF2's also tested for a magnet, and the other methods have spin only where it found one. Free molecules and solids were relaxed in rev-vdW-DF2 too, in cells and meshes of their own, and each method has one cutoff for them and the slab. Atoms count as bonded within 1.22 times the sum of their covalent radii plus 0.1 Å, and hollows of different stacking aren't told apart. Wavenumbers are with the slab held still, so by the reduced mass the stretch of a bond to one of its atoms is too low, by up to about half where that atom is much the lighter.", "search": "The learned potential PET-MAD relaxed 112 starts, which were made by docking it at random sites. It then tried 64 changes to the lowest. Another learned potential relaxed 144 more starts. DFT relaxed 3 of the proposed structures.", "known_errors": ["Against 9 binding energies of H, O and small molecules on Ru, Rh and Ir, derived from measurements, the mean absolute error was 0.33 eV (29% of the mean size) in rev-vdW-DF2, 0.49 (43%) in r²SCAN+rVV10, 0.33 (29%) in optB88-vdW and 0.29 (25%) in RPBE. In rev-vdW-DF2, all of them were too strong. RPBE's error is mostly that of NH₃ and two alkanes, which it binds too weakly or not at all. In rev-vdW-DF2, 7 differences between them of over 0.2 eV (0.61 on average) were 25% off, and 100% had the right sign. So rev-vdW-DF2 missed our pass mark (0.2 eV and 25%, with differences under 50% off and 85% right in sign). Trends between faces are barely tested. No measured case had a halogen, a precursor or a large ligand, or was on Mo or a compound.", "A random 75 early fragments were searched again, about three times as hard and from another seed. In rev-vdW-DF2 that found a state over 0.1 eV lower (3% of a mean formation energy) in 6 of them, by at most 0.8 eV. The larger ones among them had had about 50 to 65 starts on PET-MAD, where later ones have 112."], "first_starts_that_became_something_else_on_PET-MAD": {"CH3NCH* + H*": 2}, "adsorption_energy_eV": {"reaction": "CH3NCH2(g) → CH3NCH2*", "rev-vdW-DF2": -1.5, "r²SCAN+rVV10": -1.68, "optB88-vdW": -1.4, "RPBE": -0.33, "range": "1.35 eV, 110% of their mean size (0.28 eV without RPBE)", "signs": "agree"}, "formation_energy_eV": {"reaction": "2 CH4(g) + NH3(g) → CH3NCH2* + 3 H2(g)", "rev-vdW-DF2": 1.61, "r²SCAN+rVV10": 1.81, "optB88-vdW": 1.65, "RPBE": 2.98, "range": "1.37 eV, 68% of their mean size (0.20 eV without RPBE)", "signs": "agree"}, "desorption": {"about": "Whole, by detailed balance with an ideal gas, assuming that every collision sticks with no barrier, on 15 sites a nm². It may react sooner. The adsorbate's atoms vibrate harmonically on a rigid slab, with imaginary modes and those under 50 cm⁻¹ raised to that, which understates the entropy of what is loosely bound.", "°C": [200, 300, 400], "rev-vdW-DF2_zero_point_change_on_adsorbing_eV": 0.01, "free_energy_of_adsorption_at_10_Pa_eV": {"rev-vdW-DF2": [-0.18, 0.1, 0.37], "r²SCAN+rVV10": [-0.36, -0.09, 0.18], "optB88-vdW": [-0.08, 0.19, 0.46]}, "log10_rate_constant_per_s": {"rev-vdW-DF2": [2.2, 4.9, 6.8], "r²SCAN+rVV10": [0.2, 3.3, 5.4], "optB88-vdW": [3.3, 5.8, 7.5], "range": [3.1, 2.5, 2.1]}, "unbound_at_this_structure_or_too_weakly_bound_for_a_rate_in": ["RPBE"]}, "in_rev-vdW-DF2": {"bonded": "C to 2 Co; H to 1 Co; N to 2 Co", "bonds_to_the_slab_Å": {"C1–Co(s)": [2.06, 2.08], "H3–Co(s)": [1.76], "N4–Co(s)": [1.97, 1.98]}, "own_bonds_Å": {"C1–H2": 1.1, "C1–H3": 1.16, "C1–N4": 1.4, "N4–C5": 1.47, "C5–H6": 1.1, "C5–H7": 1.1, "C5–H8": 1.1}, "bader_charge_e": -0.49, "bader_charges_e": {"C1": 0.12, "H2": 0.05, "H3": 0.01, "N4": -1.05, "C5": 0.32, "H6": 0.02, "H7": 0.02, "H8": 0.02}, "work_function_eV": {"clean": 5.21, "with_it": 4.3}, "d_band_centre_of_the_bonded_atoms_when_clean_eV": -1.39, "moment_of_the_cell_μB": {"clean": 106.89, "with_it": 105.78}, "largest_move_of_a_slab_atom_Å": 0.13, "wavenumbers_cm-1": "116 131 192 234 247 326 383 502 717 900 967 1075 1094 1146 1210 1388 1408 1428 1431 2275 2900 2956 2970 2979", "poses_and_their_eV_above_it_on_the_structures_mesh": [["C to 2 Co; H to 1 Co; N to 2 Co", 0.0], ["C to 1 Co; N to 2 Co", 0.22], ["N to 1 Co", 0.45]], "structure_Å": "C1 0.00 0.00 1.72; H2 0.28 -0.72 2.50; H3 -1.15 0.14 1.77; N4 0.73 1.19 1.64; C5 1.58 1.55 2.78; H6 2.09 0.66 3.19; H7 2.34 2.28 2.46; H8 0.96 2.01 3.57; Co(s) -1.20 -0.01 0.02; Co(s) 1.31 0.05 0.13; Co(s) 0.10 2.24 0.10"}, "run_times": ["a search for a fragment's poses with the learned potential PET-MAD (72 atoms): 319 s on 16 vCPUs (Intel Xeon).", "relaxations with a learned potential, and not DFT (72 atoms): 25 s on one shared H100.", "rev-vdW-DF2 relaxation of a slab, 4 runs (64 to 72 atoms): 82 to 625 s each on 16 vCPUs (AMD EPYC, Intel Xeon).", "rev-vdW-DF2 single point on a slab, with a search for lower electronic states, 3 runs (64 to 72 atoms): 138 to 294 s each on 16 vCPUs (AMD EPYC, Intel Xeon).", "r²SCAN+rVV10 single point on a slab, with a search for lower electronic states, 2 runs (64 to 72 atoms): 241 to 330 s each on 16 vCPUs (AMD EPYC).", "optB88-vdW single point on a slab, with a search for lower electronic states, 2 runs (64 to 72 atoms): 277 to 1,520 s each on 16 vCPUs (Intel Xeon).", "RPBE single point on a slab, with a search for lower electronic states, 2 runs (64 to 72 atoms): 124 to 257 s each on 16 vCPUs (AMD EPYC, Intel Xeon).", "rev-vdW-DF2 force constants of an adsorbate by finite differences in the DFT code, 2 runs (72 atoms): 532 to 718 s each on 16 vCPUs (AMD EPYC)."]}